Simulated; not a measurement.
{"formula": "NaYGeO4", "space_group": "Pnma", "property": "large polarons", "method": {"name": "r²SCAN, by Fröhlich's model and Feynman's solution of it, from the band masses, the Born charges and the vibrations at Γ", "program": "dft", "known_error": "In our tests on six simple semiconductors and halides, the electrons' coupling lay within 20% of the value that follows from measurements in five (listed by Devreese, arXiv:cond-mat/0004497) and was half of it in CuCl (whose measured phonon we took from memory), and holes, edges of d or f bands and compounds of Pb, Bi or Po weren't tested."}, "notes": ["Masses are in electron masses, at the polar phonons' energy from each band edge, and α is the Fröhlich coupling. The model leaves out short-range forces, which can trap a carrier whatever its α.", "Here k is in the reciprocal vectors of the cell that is given.", "The remaining notes are on the crystal's structure and ground state.", "The gap in r²SCAN is typically 20 to 30% too narrow, by our tests."], "values": {"electron_frohlich_coupling": 2.05, "electron_polaron_binding_meV": 138, "electron_polaron_mass_m_e": 0.68, "hole_frohlich_coupling": 6.25, "hole_polaron_binding_meV": null, "hole_polaron_mass_m_e": null, "mean_longitudinal_polar_phonon_meV": 65}, "structure": {"cell": {"a": 11.407, "b": 6.445, "c": 5.262}, "sites": [["Na", "4a", 0, 0, 0], ["Y", "4c", 0.2226, 0.25, 0.4979], ["Ge", "4c", 0.4037, 0.25, 0.0569], ["O", "4c", 0.0461, 0.25, 0.3226], ["O", "4c", 0.3906, 0.25, 0.7297], ["O", "8d", 0.1726, 0.5423, 0.7098]], "relaxed_in": "r²SCAN", "starting_structure": "a calculated one from the Materials Project"}, "ground_state": {"method": "r²SCAN", "program": "dft", "energy_above_hull_meV_per_atom": 0, "magnetic_order": "none"}, "notes_on_the_results": {"notes": ["ε∞ is 3.07 and ε₀ is 8.38, and 1/ε∞ − 1/ε₀, as a mean over directions, is 0.206. The longitudinal polar modes that screen most lie between 36 and 104 meV.", "Electrons, at Γ: the conductivity mass is 0.46, and α uses ⟨√m⟩² = 0.46. Summed over the polar modes, α is 2.05, and with a mean phonon of 65 meV the length √(ħ/2mω) is 11.3 Å. The polaron is bound by 138 meV, and its mass is 0.68.", "Holes, at the zone-boundary point k = (0.5, 0, 0.5): the conductivity mass is 3.3, and α uses ⟨√m⟩² = 4.3, over 2 bands. Summed over the polar modes, α is 6.25, and with a mean phonon of 66 meV the length √(ħ/2mω) is 3.7 Å. The polaron is bound by 464 meV, and its mass is 190. With the band's anisotropy, the coupling is taken to add to the polaron's mass as α = 8.88 would in a round band. The bands' mixing, which is left out, would make the polaron heavier. By direction and band, the masses run from about 1.5 to 24 or more, so one mass stands for them only roughly. The polaron's binding and mass count as no value, since so strongly coupled a carrier may well trap itself and hop, which a large polaron's model doesn't describe."]}, "run_times": {"this_property": ["r²SCAN DFPT Γ-point phonons, permittivity and Born charges with their ground state (28 atoms, 24 k-points, further k-points of its own for the field's response): 35 s on 16 vCPUs (AMD EPYC).", "r²SCAN single point with band energies, 2 runs (28 atoms, 24 k-points, bands at 56 k-points): 13 s each on 16 vCPUs (Intel Xeon).", "Together these used 16 vCPU-minutes."]}}